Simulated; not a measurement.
{"formula": "C17H17N3O3", "space_group": "P-1", "property": "relaxed structure and formation energy", "method": {"name": "r²SCAN+rVV10", "program": "dft", "known_error": "On molecular and organic crystals with hydrogen in our tests, none with a Hubbard U, it put 14 formation energies 0.1 eV per atom below their measured enthalpies, and made volumes 5% too small, on average. Its competing phases and elements may have used any of our builds. Put on one zero, their energies agreed within 0.13 meV per atom in nine of ten, but about one magnetic run in fifty ended in another state."}, "notes": ["The hull is built from a list of measured and predicted phases of these elements, in the same method. Most of those were relaxed by a learned potential and then loosely by DFT, which in a few left the potential's cell as it was.", "The formation energy leaves out zero-point energy, which matters with so much hydrogen, and in our tests those of compounds rich in N–H bonds lay 0.06 to 0.19 eV per atom below their measured enthalpies.", "The cohesive energy is relative to free atoms, and not to free molecules.", "An organic compound can lie far above the hull and still keep, since its bonds change only over high barriers.", "The groups are judged by their atoms' distances, and leave out bonds to metals.", "A label such as C1 counts that element's sites, in the structure's order.", "The formation energy is relative to graphite, H₂ molecules, O₂ molecules and N₂ molecules.", "Our list of phases has no other structure of this formula, so none was compared.", "In a crystal of molecules, the gap in r²SCAN+rVV10 was typically 35 to 45% narrower than by G₀W₀ in our tests."], "values": {"formation_energy_eV_per_atom": -0.161, "energy_above_hull_meV_per_atom": 210, "cohesive_energy_eV_per_atom": 5.0, "band_gap_eV": 3.03, "gap_is_direct": false, "least_direct_gap_eV": 3.09, "density_g_per_cm3": 1.47, "volume_Å3_per_atom": 8.77, "magnetic_order": "none", "covalent_groups_of_non_metals_per_formula_unit": {"C17H17N3O3": 1}, "dimensions_of_bonding": 0, "is_polar": false, "nearest_neighbours_Å": {"H–N": 1.03, "C–H": 1.08, "C–O": 1.23, "C–N": 1.28, "C–C": 1.38}, "neighbours": {"C1, C14, C15, C16 and C17": "1 H at 1.08 Å and 2 C at 1.38 to 1.40 Å (C–C–C 118 to 121°)", "C2": "1 O at 1.33 Å and 2 C at 1.39 and 1.41 Å", "C3": "2 H at 1.09 Å (108° apart), 1 N at 1.47 Å and 1 C at 1.54 Å (N–C–C 104°)", "C4 and C8": "2 H at 1.09 to 1.10 Å (109 to 110° apart), 1 O at 1.44 to 1.45 Å and 1 C at 1.51 to 1.54 Å (O–C–C 104 to 106°)", "C5 and C11": "1 H at 1.09 Å, 1 N at 1.34 Å and 1 C at 1.39 Å (N–C–C 124 to 125°)", "C6 and C10": "3 C at 1.39 to 1.49 Å", "C7 and C9": "1 N at 1.28 to 1.36 Å, 1 O at 1.23 to 1.35 Å and 1 C at 1.46 to 1.49 Å", "C12": "1 N at 1.39 Å and 2 C at 1.40 and 1.41 Å", "C13": "3 H at 1.09 Å and 1 C at 1.51 Å", "H1, H2, H3, H4, H5, H6, H8, H9, H10, H11, H12, H13, H14, H15, H16 and H17": "1 C at 1.08 to 1.10 Å", "H7": "1 N at 1.03 Å, facing 1 N at 1.85 Å (N–H···N 138°)", "O1 and O2": "2 C at 1.33 to 1.45 Å (106 to 118° apart)", "O3": "1 C at 1.23 Å", "N1": "2 C at 1.28 and 1.47 Å (107° apart)", "N2": "1 H at 1.03 Å and 2 C at 1.36 and 1.39 Å (C–N–C 128°)", "N3": "2 C at 1.34 Å (116° apart)"}, "lowest_mixture_of_other_formulas": [{"formula": "NH3·H2O", "space_group": "Pbca", "share_of_atoms": 0.525, "formation_energy_eV_per_atom": -0.675}, {"formula": "C", "share_of_atoms": 0.412}, {"formula": "CH4", "space_group": "I-43m", "share_of_atoms": 0.062, "formation_energy_eV_per_atom": -0.258, "structure_is_from": "the Materials Project"}], "energy_above_that_mixture_meV_per_atom": 210}, "structure": {"cell": {"a": 7.619, "b": 8.573, "c": 10.792, "alpha": 87.69, "beta": 85.12, "gamma": 88.98}, "sites": [["C", "2i", 0.005, 0.204, 0.43], ["C", "2i", 0.0335, 0.7393, 0.4512], ["C", "2i", 0.0508, 0.2865, 0.1017], ["C", "2i", 0.0943, 0.3437, 0.9656], ["C", "2i", 0.1132, 0.8966, 0.6147], ["C", "2i", 0.1914, 0.7864, 0.3844], ["C", "2i", 0.196, 0.0994, -0.002], ["C", "2i", 0.2459, 0.3817, 0.5503], ["C", "2i", 0.2416, 0.7282, 0.2578], ["C", "2i", 0.2933, 0.9589, 0.9598], ["C", "2i", 0.3002, 0.8867, 0.4397], ["C", "2i", 0.3255, 0.8332, 0.0442], ["C", "2i", 0.3375, 0.4696, 0.6437], ["C", "2i", 0.361, 0.9508, 0.8357], ["C", "2i", 0.4247, 0.7046, 1.0013], ["C", "2i", 0.4567, 0.8219, 0.7939], ["C", "2i", 0.4891, 0.6992, 0.8773], ["H", "2i", 0.0202, 0.6237, 0.0843], ["H", "2i", 0.091, 0.72, 0.8725], ["H", "2i", 0.0825, 0.9432, 0.7063], ["H", "2i", 0.1251, 0.2336, 0.374], ["H", "2i", 0.1071, 0.3612, 0.1673], ["H", "2i", 0.1893, 0.4385, 0.956], ["H", "2i", 0.2146, 0.9541, 0.1901], ["H", "2i", 0.2367, 0.4492, 0.4627], ["H", "2i", 0.2702, 0.5807, 0.6625], ["H", "2i", 0.311, 0.2692, 0.531], ["H", "2i", 0.3394, 0.4006, 0.7309], ["H", "2i", 0.3364, 0.0475, 0.7716], ["H", "2i", 0.4238, 0.9236, 0.3902], ["H", "2i", 0.4532, 0.6112, 0.0668], ["H", "2i", 0.4736, 0.4925, 0.6094], ["H", "2i", 0.4322, 0.4, 0.1548], ["H", "2i", 0.5053, 0.8177, 0.6969], ["O", "2i", 0.0705, 0.3522, 0.6068], ["O", "2i", 0.1777, 0.2096, 0.9064], ["O", "2i", 0.2606, 0.5884, 0.2387], ["N", "2i", 0.1301, 0.1296, 0.108], ["N", "2i", 0.2651, 0.8455, 0.169], ["N", "2i", 0.2644, 0.9422, 0.5531]], "relaxed_in": "r²SCAN+rVV10", "before_relaxation": {"source": "a measured one from the Crystallography Open Database", "space_group": "P-1", "cell": {"a": 7.796, "b": 8.649, "c": 10.998, "alpha": 88.09, "beta": 83.68, "gamma": 89.91}, "sites": [["C", "2i", 0.002, 0.1994, 0.4321], ["C", "2i", 0.0362, 0.7452, 0.4504], ["C", "2i", 0.058, 0.2868, 0.1028], ["C", "2i", 0.1004, 0.3402, 0.968], ["C", "2i", 0.116, 0.8972, 0.6129], ["C", "2i", 0.1938, 0.7902, 0.384], ["C", "2i", 0.1997, 0.0996, 0.0013], ["C", "2i", 0.2403, 0.376, 0.5503], ["C", "2i", 0.2445, 0.7314, 0.2576], ["C", "2i", 0.2935, 0.9584, 0.9617], ["C", "2i", 0.3022, 0.8868, 0.4389], ["C", "2i", 0.322, 0.834, 0.0437], ["C", "2i", 0.329, 0.4646, 0.6418], ["C", "2i", 0.3594, 0.9494, 0.8384], ["C", "2i", 0.415, 0.7054, 0.9992], ["C", "2i", 0.4497, 0.8209, 0.7951], ["C", "2i", 0.4775, 0.6994, 0.8759], ["H", "2i", 0.004, 0.6334, 0.0686], ["H", "2i", 0.0657, 0.717, 0.8745], ["H", "2i", 0.0879, 0.934, 0.6911], ["H", "2i", 0.1044, 0.2269, 0.3849], ["H", "2i", 0.1091, 0.356, 0.1565], ["H", "2i", 0.1765, 0.4294, 0.9607], ["H", "2i", 0.2329, 0.9372, 0.1925], ["H", "2i", 0.2372, 0.4369, 0.4749], ["H", "2i", 0.2696, 0.5604, 0.6576], ["H", "2i", 0.3004, 0.2799, 0.5317], ["H", "2i", 0.3275, 0.4041, 0.7167], ["H", "2i", 0.3421, 0.0315, 0.7844], ["H", "2i", 0.4062, 0.9158, 0.3943], ["H", "2i", 0.4352, 0.6233, 0.0524], ["H", "2i", 0.4463, 0.4856, 0.6093], ["H", "2i", 0.4614, 0.387, 0.1525], ["H", "2i", 0.4912, 0.8162, 0.7127], ["O", "2i", 0.0671, 0.3455, 0.6081], ["O", "2i", 0.1852, 0.2076, 0.9099], ["O", "2i", 0.2694, 0.5934, 0.2396], ["N", "2i", 0.1344, 0.1302, 0.1096], ["N", "2i", 0.262, 0.846, 0.1691], ["N", "2i", 0.2677, 0.9418, 0.5523]]}}, "measured": ["Measured at 100 K: a = 7.796 Å, b = 8.649 Å, c = 10.998 Å, α = 88.09°, β = 83.68° and γ = 89.91° (Wang et al., Journal of agricultural and food chemistry, 2019; COD 1552484). The relaxed volume is 4.7% smaller. In the measured cell, the relaxed fractional coordinates put every atom but H within 0.10 Å of its measured place, and every H within 0.26 Å. A measured place of H is often rough, above all where it was found with X-rays, which hardly see H and put it too near the atom that it is bonded to."], "notes_on_the_results": {"notes": ["DFT reaches this structure both by itself and after a learned potential has taken the relaxation's first steps. No distortion of lower symmetry was looked for, except any that an order of spins or orbitals brings, so the crystal may be unstable against one.", "The strongest bonds, judged by their lengths, form separate C₁₇H₁₇O₃N₃ groups, and the shortest contact between those is H–H at 2.01 Å. Between atoms other than H it is C–C at 3.10 Å.", "No moments survive from a start with parallel spins.", "The band gap is indirect, from the zone-boundary point k = (0.5, 0, 0) to Γ. The least direct gap lies at the zone-boundary point k = (0.5, 0, 0). Here k is in the reciprocal axes of the conventional cell."]}, "run_times": {"relaxation_and_ground_state": ["The learned potential PET-MAD, first guess at the structure, which DFT may not use (80 atoms): 56 s on 4 vCPUs (Intel Xeon).", "r²SCAN+rVV10 single point, 2 runs (80 atoms, 12 k-points, spin-polarised): 18 to 51 s each on 16 vCPUs (Intel Xeon).", "r²SCAN+rVV10 relaxation, 4 runs (80 atoms): from 12 s (12 k-points, 3 steps) to 38 s (12 k-points, 16 steps) on 16 vCPUs (AMD EPYC), summing to 1.7 min.", "r²SCAN+rVV10 single point with band energies, 2 runs (80 atoms, 18 k-points): 28 s (bands at 65 k-points) and 30 s (bands at 52 k-points) on 16 vCPUs.", "Together these used 65 vCPU-minutes."]}}